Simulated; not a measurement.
{"formula": "Ba2PaO4", "space_group": "Pbam", "property": "phonon spectrum", "method": {"name": "harmonic phonons by finite displacements in r²SCAN", "program": "The DFT code for the forces and phonopy 4.13 for the interpolation, with our own scripts for the force constants and sums", "known_error": "In our tests on crystals that r²SCAN makes magnetic metals, the highest optical frequency at Γ, without any longitudinal shift, was typically 4% from the measured one and at worst 19% (12 crystals), but it gave a stable ferromagnet (hcp Co) a large imaginary mode in two programs."}, "notes": ["The force constants are from frozen waves at 8 distinct wavevectors, on a superlattice that is at least 7 Å across.", "The electrons are smeared by 0.15 eV, which weakens any anomaly that comes from the Fermi surface.", "On a superlattice under 10 Å across the displacements may be off by 5% or more, since it has few of the long waves on which they rest.", "The sums over the modes are given whether or not the crystal survives to each temperature, and leave out anharmonicity, thermal expansion, the electrons' part and the spins' part.", "The k-points can move a metal's low modes far: in our tests a denser mesh raised one by half in one metal, and made a large imaginary one real in another.", "The spectrum is that of this magnetic state, and weak moments that the real metal lacks could hide an instability.", "An instability that the Fermi surface causes between the calculated wavevectors could be missed, as could a weak one to a uniform strain.", "The Debye temperature is that of a Debye spectrum with the same mean frequency, and can lie far from the usual one, which rests on the sound waves.", "The dispersion's lines are in the reciprocal axes of the conventional cell, and run from Γ up to the wave that doubles the primitive cell. A point with * is interpolated, which is least sure for the lowest branches, and can make a real mode imaginary. On a superlattice under 10 Å across, a low mode with * can be off by half or more, as one was in our test of HfVGe.", "Wavevectors q are in the reciprocal axes of the conventional cell.", "The vibrations are calculated without spin–orbit coupling, which can shift them with such heavy atoms.", "The remaining notes are on the crystal's structure and ground state.", "Few compounds of Pa have been made, so a missing competing phase is likelier than usual.", "r²SCAN can give a metal moments that are too large, or that the real one lacks, and can choose the wrong order."], "caution": "Some of these results are doubtful; see the notes after them.", "structure": {"cell": {"a": 6.627, "b": 10.634, "c": 3.703}, "sites": [["Ba", "4g", 0.0516, 0.3267, 0], ["Pa", "2b", 0, 0, 0.5], ["O", "4g", 0.1784, 0.0636, 0], ["O", "4h", 0.1431, 0.821, 0.5]], "relaxed_in": "r²SCAN", "starting_structure": "a calculated one from the Alexandria database"}, "values": {"has_imaginary_modes": false, "highest_frequency_cm-1": 507, "optical_frequencies_at_gamma_cm-1": [62, 70, 71, 72, 74, 76, 84, 103, 108, 108, 112, 112, 116, 139, 148, 183, 189, 221, 238, 262, 265, 265, 266, 274, 280, 281, 286, 288, 293, 300, 322, 344, 346, 403, 428, 446, 454, 493, 506], "frequencies_at_zone_boundary_cm-1": {"q = (0, 1/2, 0)": [34, 34, 41, 41, 60, 60, 77, 77, 91, 91, 96, 96, 97, 97, 124, 124, 147, 147, 186, 186, 230, 230, 263, 263, 265, 265, 278, 278, 282, 282, 291, 291, 314, 314, 345, 345, 418, 418, 452, 452, 501, 501], "q = (0, 0, 1/2)": [50, 64, 74, 78, 80, 94, 97, 97, 102, 122, 124, 126, 129, 131, 137, 161, 183, 193, 198, 202, 212, 225, 242, 244, 251, 254, 254, 254, 297, 309, 313, 334, 339, 342, 349, 393, 430, 444, 448, 448, 468, 498], "q = (1/2, 0, 0)": [50, 50, 53, 53, 74, 74, 77, 77, 91, 91, 93, 93, 97, 97, 124, 124, 133, 133, 180, 180, 256, 256, 264, 264, 269, 269, 279, 279, 288, 288, 288, 288, 295, 295, 356, 356, 433, 433, 471, 471, 490, 490], "q = (1/2, 1/2, 0)": [54, 54, 54, 54, 74, 74, 76, 76, 86, 86, 91, 91, 102, 102, 122, 122, 135, 135, 180, 180, 256, 256, 264, 264, 269, 269, 281, 281, 285, 285, 288, 288, 295, 295, 357, 357, 429, 429, 482, 482, 484, 484], "q = (0, 1/2, 1/2)": [56, 56, 75, 75, 86, 86, 102, 102, 108, 108, 126, 126, 128, 128, 152, 152, 190, 190, 198, 198, 219, 219, 243, 243, 252, 252, 253, 253, 302, 302, 328, 328, 335, 335, 373, 373, 439, 439, 446, 446, 485, 485], "q = (1/2, 1/2, 1/2)": [73, 73, 74, 74, 93, 93, 108, 108, 114, 114, 115, 115, 133, 133, 149, 149, 196, 196, 199, 199, 220, 220, 238, 238, 243, 243, 263, 263, 294, 294, 321, 321, 323, 323, 369, 369, 436, 436, 449, 449, 456, 456], "q = (1/2, 0, 1/2)": [74, 74, 78, 78, 94, 94, 106, 106, 109, 109, 113, 113, 134, 134, 150, 150, 193, 193, 202, 202, 221, 221, 239, 239, 242, 242, 262, 262, 296, 296, 310, 310, 337, 337, 366, 366, 436, 436, 447, 447, 458, 458]}, "dispersion_cm-1": {"(ζ, 0, 0)": {"ζ = 0": [0, 0, 0, 62, 70, 71, 72, 74, 76, 84, 103, 108, 108, 112, 112, 116, 139, 148, 183, 189, 221, 238, 262, 265, 265, 266, 274, 280, 281, 286, 288, 293, 300, 322, 344, 346, 403, 428, 446, 454, 493, 506], "ζ = 1/4*": [27, 29, 50, 65, 68, 69, 75, 75, 78, 83, 96, 100, 104, 113, 114, 124, 135, 141, 182, 182, 240, 250, 262, 266, 268, 269, 273, 275, 285, 287, 291, 292, 294, 312, 348, 354, 410, 437, 457, 462, 484, 506], "ζ = 1/2": [50, 50, 53, 53, 74, 74, 77, 77, 91, 91, 93, 93, 97, 97, 124, 124, 133, 133, 180, 180, 256, 256, 264, 264, 269, 269, 279, 279, 288, 288, 288, 288, 295, 295, 356, 356, 433, 433, 471, 471, 490, 490]}, "(0, ζ, 0)": {"ζ = 0": [0, 0, 0, 62, 70, 71, 72, 74, 76, 84, 103, 108, 108, 112, 112, 116, 139, 148, 183, 189, 221, 238, 262, 265, 265, 266, 274, 280, 281, 286, 288, 293, 300, 322, 344, 346, 403, 428, 446, 454, 493, 506], "ζ = 1/4*": [17, 21, 31, 50, 59, 73, 76, 78, 81, 89, 94, 100, 102, 108, 120, 122, 143, 148, 183, 188, 224, 236, 262, 264, 265, 266, 275, 279, 281, 284, 289, 293, 305, 320, 344, 346, 408, 425, 448, 453, 496, 505], "ζ = 1/2": [34, 34, 41, 41, 60, 60, 77, 77, 91, 91, 96, 96, 97, 97, 124, 124, 147, 147, 186, 186, 230, 230, 263, 263, 265, 265, 278, 278, 282, 282, 291, 291, 314, 314, 345, 345, 418, 418, 452, 452, 501, 501]}, "(0, 0, ζ)": {"ζ = 0": [0, 0, 0, 62, 70, 71, 72, 74, 76, 84, 103, 108, 108, 112, 112, 116, 139, 148, 183, 189, 221, 238, 262, 265, 265, 266, 274, 280, 281, 286, 288, 293, 300, 322, 344, 346, 403, 428, 446, 454, 493, 506], "ζ = 1/4*": [48, 50, 64, 65, 77, 86, 96, 101, 104, 106, 106, 106, 114, 131, 137, 139, 154, 160, 196, 199, 203, 221, 248, 259, 263, 266, 273, 285, 294, 303, 304, 309, 317, 326, 341, 364, 420, 431, 447, 470, 479, 480], "ζ = 1/2": [50, 64, 74, 78, 80, 94, 97, 97, 102, 122, 124, 126, 129, 131, 137, 161, 183, 193, 198, 202, 212, 225, 242, 244, 251, 254, 254, 254, 297, 309, 313, 334, 339, 342, 349, 393, 430, 444, 448, 448, 468, 498]}}, "density_of_states": {"bin_width_cm-1": 40, "percent_of_modes": [1, 11, 18, 10, 6, 5, 14, 12, 6, 2, 5, 7, 2]}, "mean_frequency_cm-1": 227, "mean_frequency_by_element_cm-1": {"Ba": 104, "Pa": 134, "O": 312}, "debye_temperature_of_the_mean_frequency_K": 435, "widest_gap_cm-1": 10, "branch_groups": [{"branches": 36, "range_cm-1": [0, 393], "kinetic_energy_percent": {"O": 51, "Ba": 33, "Pa": 16}}, {"branches": 6, "range_cm-1": [403, 507], "kinetic_energy_percent": {"O": 96}}], "zero_point_energy_meV_per_atom": 42.2, "vibrational_free_energy_meV_per_atom": {"50 K": 42, "100 K": 38, "200 K": 23, "298 K": -3, "600 K": -122, "1000 K": -337}, "vibrational_entropy_J_per_K_mol_atoms": {"50 K": 3.1, "100 K": 9.4, "200 K": 20.6, "298 K": 29.0, "600 K": 45.3, "1000 K": 57.8}, "isochoric_heat_capacity_J_per_K_mol_atoms": {"50 K": 6.0, "100 K": 12.5, "200 K": 19.5, "298 K": 22.1, "600 K": 24.2, "1000 K": 24.7}, "isochoric_specific_heat_at_298_K_J_per_g_K": 0.271, "mean_on_site_force_constant_N_per_m": {"Ba": 98, "Pa": 360, "O": 101}, "rms_displacement_along_one_axis_at_298_K_Å": {"Ba": 0.085, "Pa": 0.07, "O": 0.097}, "rms_displacement_along_one_axis_at_0_K_Å": {"Ba": 0.036, "Pa": 0.028, "O": 0.063}, "rms_displacement_by_axis_at_298_K_Å": {"Ba": {"a": 0.081, "b": 0.091, "c": 0.081}, "Pa": {"a": 0.082, "b": 0.071, "c": 0.055}, "O": {"a": 0.095, "b": 0.102, "c": 0.094}}}, "ground_state": {"method": "r²SCAN", "program": "dft", "energy_above_hull_meV_per_atom": 0, "magnetic_order": "ferromagnetic", "kind_of_order_is_decided_in_this_method": false}, "notes_on_the_results": {"notes": ["The zone's boundary is listed only where a wave doubles the cell. The softest mode there has 46% of its kinetic energy on Ba, 43% on Pa and 10% on O, and moves the atoms mostly along a.", "It's calculated as a metal, without LO–TO splitting, so if the real crystal has a gap, the top of each band of modes may be too low.", "The forces are those of its calculated ferromagnetic order at 0 K.", "The remaining notes are on the crystal's structure and ground state.", "The magnetic order is undecided, since the lowest states are too close to rank with confidence.", "r²SCAN puts the filled 5f levels of protactinium too high and the empty ones too low, which can close a gap, and then makes its magnetic order unreliable. Such salts are usually insulators, so the real crystal may well have a gap."]}, "run_times": {"this_property": ["r²SCAN single point, 63 runs (spin-polarised): from 26 s (14 atoms, 192 k-points) to 9.3 min (28 atoms, 96 k-points) on 16 vCPUs, summing to 5.2 h.", "phonopy, phonon spectrum and thermal properties from given force constants (14 atoms): 2 s on 4 vCPUs (AMD EPYC).", "phonopy, phonon density of states from given force constants (14 atoms): 1 s on 4 vCPUs (AMD EPYC).", "phonopy, phonon dispersion from given force constants (14 atoms): 2 s on 4 vCPUs (AMD EPYC).", "Together these used 84 vCPU-hours."]}}